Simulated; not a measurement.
{"series": "the passivants of one O vacancy (at O238, a vacancy of O) in a stack of amorphous HfO₂ on amorphous In₃GaZn₂O₈, by the passivant", "what_changes": "the passivant", "about": "These values are gathered from the members' own records, and the series may have further members that aren't given here. A pair of members is compared in the methods that have both. The methods disagree on it if two put it in opposite orders, each by more than any stated margin, and it's otherwise too close to tell if one is within that margin. Signs are counted likewise. A percentage is null where the mean size is within the margin. Agreement between methods doesn't show that they're right.", "quantities": [{"quantity": "the binding energy against the free atoms or radicals, in eV, with the Fermi level at mid-gap in amorphous In₃GaZn₂O₈", "methods_and_checks": ["Plane-wave PAW DFT, with waves that fade out about a cutoff of 510 eV and end at 561, the one k-point (¼, ¼, ¼) and 0.01 eV of Gaussian smearing. The meta-GGA r²SCAN and the screened hybrid HSE06 each relaxed all the atoms, at a fixed lattice. The learned potential PET-MAD proposed the forms. Each defect is in its lowest held charge, and a group such as OH is whole unless a note says otherwise. A layer's band edges are calculated apart, in the same functional on a k-mesh, and lined up by the potential at its inner atoms. They are the bulk material's, and lack a thin layer's confinement, though a monolayer's are those of the lone sheet. A crystal's have r²SCAN's shift from spin–orbit coupling, which nothing else has, and a glass's lie in the tails of its bands. Against 10 measured activation energies of H₂'s reaction with dangling bonds and of the H's loss, with zero-point terms, HSE06 was 0.35 eV off on average (16% of their size). That missed our marks, but beat predicting no change between like cases. The others' mean misses were: HISS 0.36 eV (17%), r²SCAN 0.39 eV (18%). At the Si and Ge of a channel, its barriers counted from H₂ in the gas were on average 0.33 eV too low (21%), and its energies to free an H atom 0.48 eV too high (18%). Some of the measured barriers count from H₂ dissolved in the oxide, which could move that first error by 0.1 eV (6%) either way. Those are all in Si, SiGe, SiC or SiO₂, and no other material's, passivant's or step's energy was checked. r²SCAN's anharmonic X–H stretches were on average 2.6% from 12 measured ones, some of them on free surfaces. That failed our check, as it did no better between like cases than predicting no change. Against 10 measured levels of dangling bonds at Si and SiC under SiO₂, HSE06 was 0.58 eV off on average (28% of the gap). That failed our check, as it did no better between like cases than predicting no change. On Si its +1/0 levels were on average 0.31 eV too low (28%), and its 0/−1 levels 0.13 eV too high (12%). On SiC those of a C adatom over a second-layer C, which may not be the measured centre, were 2.01 eV too high (62%). Against 46 measured levels of main-group defects in bulk crystals, placed in the middle of such stacks' channels, HSE06 gave a value for 43, and was 0.13 eV off on average (7% of the gap). That missed our marks, but beat predicting no change between like cases. Against 24 measured levels of transition metals placed likewise, HSE06 was 0.18 eV off on average (13% of the gap). That passed our check. Against 9 measured levels in insulators, which are less surely assigned, HSE06 gave a value for 7, and was 0.54 eV off on average (8% of the insulator's calculated gap), mostly too low. That missed our marks, but beat predicting no change between like cases. Against 36 measured valence offsets at insulators, HSE06 was 0.73 eV off on average (36% of their size), mostly too low. That missed our marks, but beat predicting no change between like cases. HSE06's isotropic hyperfine couplings were a median of 22% from 9 measured ones. That missed our marks, but beat predicting no change between like cases."], "members": [{"member": "2 F", "note": "At mid-gap HSE06 has the charge +2 when bare, and 0 with the passivant. Bare: In HSE06's charge +2 every held start rebonded, so that the defect left the site at which it was made, or spread into the glass. A level to a charge that stayed includes that rearrangement, which needn't be undone when the carrier returns.", "HSE06": 6.05, "HISS": 6.31, "r²SCAN": 7.28}, {"member": "2 H", "note": "At mid-gap HSE06 has the charge +2 when bare, and +4 with the passivant. In HSE06's charge +4 the passivant has left the vacancy's neighbours, and bonds only to O230 and O256. The vacancy has itself moved or spread, so that charge's energies and levels include a rearrangement, which the bare defect's may lack. Bare: In HSE06's charge +2 every held start rebonded, so that the defect left the site at which it was made, or spread into the glass. A level to a charge that stayed includes that rearrangement, which needn't be undone when the carrier returns. With the passivant: In HSE06's charge +4 every held start rebonded, so that the defect left the site at which it was made, or spread into the glass. A level to a charge that stayed includes that rearrangement, which needn't be undone when the carrier returns. With the passivant: In charge +4 the atoms ended in different forms in HSE06 and r²SCAN, so part of their difference is one of structure. With the passivant: In HSE06's charge +2 the stack has rebonded well beyond the defect, and an atom over 5 Å away has moved by over 1 Å. Its energy and levels include that rearrangement.", "HSE06": 7.09, "HISS": 7.32, "r²SCAN": 6.0}, {"member": "F", "note": "At mid-gap HSE06 has the charge +2 when bare, and +1 with the passivant. Bare: In HSE06's charge +2 every held start rebonded, so that the defect left the site at which it was made, or spread into the glass. A level to a charge that stayed includes that rearrangement, which needn't be undone when the carrier returns.", "HSE06": 3.24, "HISS": 3.42, "r²SCAN": 3.75}, {"member": "H", "note": "At mid-gap HSE06 has the charge +2 when bare, and +3 with the passivant. In HSE06's charge +3 the passivant has left the vacancy's neighbours, and bonds only to O207. The vacancy has itself moved or spread, so that charge's energies and levels include a rearrangement, which the bare defect's may lack. Bare: In HSE06's charge +2 every held start rebonded, so that the defect left the site at which it was made, or spread into the glass. A level to a charge that stayed includes that rearrangement, which needn't be undone when the carrier returns. With the passivant: In HSE06 these atoms have left their sites in the clean stack, by up to 2.2 Å: in charge +3, O61 and O207. The energies and levels of such a charge include that rearrangement."}, {"member": "N", "note": "At mid-gap HSE06 has the charge +2 when bare, and +5 with the passivant. In HSE06's charge +2 the passivated vacancy has moved or spread, by the test that the bare one has. Such a charge's energies and levels include that rearrangement. Bare: In HSE06's charge +2 every held start rebonded, so that the defect left the site at which it was made, or spread into the glass. A level to a charge that stayed includes that rearrangement, which needn't be undone when the carrier returns. With the passivant: In HSE06 these atoms have left their sites in the clean stack, by up to 2.3 Å: in charge +5 and +4, O61 and O230; in charge +3, O230; in charge +2 and −1, N261 and O207. The energies and levels of such a charge include that rearrangement. With the passivant: In charge +5 the atoms ended in different forms in HSE06 and r²SCAN, so part of their difference is one of structure. With the passivant: In HSE06's charge +5, +4 and +3 the stack has rebonded well beyond the defect, and an atom over 5 Å away has moved by over 1 Å. Its energy and levels include that rearrangement. ", "r²SCAN": 1.7}]}, {"quantity": "the energy that passivation takes up, in eV, with atoms exchanged with their elements and the Fermi level at mid-gap in amorphous In₃GaZn₂O₈"}]}